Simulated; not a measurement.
{"formula": "Sr2RhTaO6", "space_group": "I4/m", "property": "effective masses", "method": {"name": "r²SCAN without spin–orbit coupling or phonons, as the bare bands' conductivity masses, averaged over each edge's carriers at 300 K", "program": "The DFT code and BoltzTraP2 26.3.1", "known_error": "We have no test on the edges of a gap that may lie between d levels, whose masses depend strongly on the functional."}, "notes": ["A carrier's mass is the harmonic mean over directions.", "The distance to the next band is the least at one k-point, among the states within 0.1 eV of the edge.", "Spin–orbit coupling on its heavy atoms can change the masses markedly.", "Values are capped at 50 mₑ. A heavier mass is only rough, and the interpolation's noise can make it far too light.", "Coordinates of k are in the reciprocal axes of the conventional cell.", "The remaining notes are on the crystal's structure and ground state.", "In our tests on compounds of Rh, Ir, Pd, Pt or Au with oxygen or a halogen, the gap in r²SCAN was typically 30 to 50% narrower than HSE06's, which may itself be too wide."], "caution": "Some of these results are doubtful; see the notes after them.", "values": {"electron_mass_mₑ": 0.48, "electron_masses_by_direction_mₑ": {"in the ab plane": 0.32, "along c": "over 50"}, "electron_density_of_states_mass_mₑ": 2.0, "effective_density_of_conduction_states_at_300_K_per_cm3": 7.3e+19, "conduction_bottom_at": "Γ", "distance_to_the_next_conduction_band_eV": 0.17, "hole_mass_mₑ": 2.3, "hole_masses_by_direction_mₑ": {"in the ab plane": 3.0, "along c": 1.5}, "hole_density_of_states_mass_mₑ": 8.9, "effective_density_of_valence_states_at_300_K_per_cm3": 6.7e+20, "valence_top_at": "zone-boundary point k = (0.5, 0.5, 0)", "distance_to_the_next_valence_band_eV": 0.0}, "structure": {"cell": {"a": 5.593, "c": 8.001}, "sites": [["Sr", "4d", 0, 0.5, 0.25], ["Rh", "2a", 0, 0, 0], ["Ta", "2b", 0, 0, 0.5], ["O", "4e", 0, 0, 0.2534], ["O", "8h", 0.2157, 0.2913, 0]], "relaxed_in": "r²SCAN", "starting_structure": "a calculated one, made by putting other elements into a structure from the Materials Project or the Crystallography Open Database and relaxing it with the learned potential PET-OMat"}, "ground_state": {"method": "r²SCAN", "program": "dft", "energy_above_hull_meV_per_atom": 0, "magnetic_order": "none"}, "notes_on_the_results": {"notes": ["Electrons, whose edge lies at Γ: 0.32 mₑ in the ab plane and over 77 along c, with a harmonic mean of 0.48. Their density-of-states mass, with all bands and valleys, is 2.04 mₑ. At the edge's own wavevector, the next band lies 0.23 eV higher. Among the states within 0.1 eV of the edge, that vertical distance falls to about 0.17 eV.", "The gap of these bands, 1.56 eV, is well under HSE06's with spin–orbit coupling, 2.99, but HSE06 can overstate the gaps of such compounds, so either may be the nearer."]}, "run_times": {"this_property": ["r²SCAN single point with band energies, 2 runs (10 atoms, 4×4×4 k-mesh): 8 s (bands at 160 k-points) and 9 s (bands at 67 k-points) on 4 vCPUs (AMD EPYC).", "r²SCAN single point with band energies, 4 runs (10 atoms, 4×4×4 k-mesh): from 7 s (bands at 255 k-points) to 9 s (bands at 320 k-points) on 16 vCPUs (AMD EPYC), summing to 34 s.", "BoltzTraP2, band interpolation and Boltzmann transport (10 atoms, 5 bands, 743 irreducible k-points): 37 s on 4 vCPUs (AMD EPYC).", "Together these used 13 vCPU-minutes."]}}